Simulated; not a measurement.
{"formula": "Y3ZrS6", "space_group": "R-3", "property": "magnetic moments under pressure", "method": {"name": "r²SCAN, from cells of slightly less and more volume with the shape and atoms relaxed, at 0 K", "program": "dft", "known_error": "In our tests of r²SCAN on three strongly magnetic metals, the net moment's fall with pressure was within 12% of the measured one in two of them, but three times too small in YFe₂, and in 29 crystals whose d ln m/d ln V was 1 or more, another meta-GGA found no magnetic order in half, and typically differed by a factor of two in the rest."}, "notes": ["The remaining notes are on the crystal's structure and ground state.", "r²SCAN can give a metal moments that are too large, or that the real one lacks, and can choose the wrong order."], "caution": "The crystal's structure or ground state is in some doubt; see the notes after the results.", "structure": {"cell": {"a": 11.348, "c": 13.315}, "sites": [["Y", "18f", 0.052, 0.272, 0.1975], ["Zr", "3a", 0, 0, 0], ["Zr", "3b", 0, 0, 0.5], ["S", "18f", 0.0214, 0.2057, 0.3959], ["S", "18f", 0.0316, 0.1935, 0.8819]], "relaxed_in": "r²SCAN", "starting_structure": "a calculated one from the Alexandria database"}, "values": {"log_moment_slope_with_log_volume": 0.28, "hydrostatic_bulk_modulus_GPa": 70.7}, "ground_state": {"method": "r²SCAN", "program": "dft", "energy_above_hull_meV_per_atom": 91, "magnetic_order": "ferromagnetic", "kind_of_order_is_decided_in_this_method": false}, "notes_on_the_results": {"notes": ["With 2% less and more volume (steps of 0.02 in ln V), and the shape and atoms relaxed, in the same magnetic order, the pressure changes by +1.47 and −1.36 GPa, which is a bulk modulus of 70.7 GPa. Each 1% of volume changes a by 0.30% and c by 0.40%.", "The integral of the spin density's size, which is 0.11 μB per atom, changes by −0.56% when squeezed and by +0.54% when stretched, so d ln m/d ln V is 0.28. The net moment doesn't change.", "The remaining notes are on the crystal's structure and ground state.", "The magnetic order is undecided, since the lowest states are too close to rank with confidence.", "A distortion to a lower symmetry strains the crystal by up to 0.2% and shifts atoms by up to 0.05 Å, which is averaged out in the structure that is given.", "The ground state's bands, in r²SCAN, touch or overlap only slightly, and that functional can close a real gap."]}, "run_times": {"this_property": ["r²SCAN relaxation in a fixed cell, 11 runs (20 atoms, 200 k-points, spin-polarised): from 1.7 min (3 steps) to 3.8 min (4 steps) on 16 vCPUs, summing to 30 min."]}}